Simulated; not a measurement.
{"formula": "CoTiF6", "space_group": "C2/m", "property": "effective masses", "method": {"name": "r²SCAN+U without spin–orbit coupling or phonons, as the bare bands' conductivity masses, averaged over each edge's carriers at 300 K", "program": "The DFT code and BoltzTraP2 26.3.1"}, "notes": ["A carrier's mass is the harmonic mean over directions.", "The distance to the next band is the least at one k-point, among the states within 0.1 eV of the edge.", "The moments are held in their order, which a real crystal may have lost at 300 K. Another order, even of nearly the same energy, can halve or double a heavy mass.", "Values are capped at 50 mₑ. A heavier mass is only rough, and the interpolation's noise can make it far too light.", "These masses can depend strongly on the U, and with the same U two codes differed by a quarter in one of our tests. Real carriers in such a crystal may hop as small polarons, which are left out.", "The remaining notes are on the crystal's structure and ground state.", "In our tests on five chlorides and bromides, the gap in r²SCAN with a U was up to 1.5 eV too narrow. We have tested no fluoride, whose gap may be several eV too narrow.", "r²SCAN+U can choose the wrong magnetic order, or give one to a crystal that really has none."], "caution": "Some of these results are doubtful; see the notes after them.", "values": {"electron_mass_mₑ": 14, "electron_masses_by_direction_mₑ": {"along b": 6.6, "at 10° from the normal to the ab plane": 24, "at 10° from a": "over 50"}, "electron_density_of_states_mass_mₑ": 10, "effective_density_of_conduction_states_at_300_K_per_cm3": 8e+20, "distance_to_the_next_conduction_band_of_its_spin_eV": 0.03, "hole_mass_mₑ": 17, "hole_masses_by_direction_mₑ": {"at 20° from the normal to the ab plane": 8.8, "along b": 17, "along [10−1]": "over 50"}, "hole_density_of_states_mass_mₑ": 14, "effective_density_of_valence_states_at_300_K_per_cm3": 1.3e+21, "distance_to_the_next_valence_band_of_its_spin_eV": 0.02}, "structure": {"cell": {"a": 9.148, "b": 5.543, "c": 5.275, "beta": 124.35}, "sites": [["Co", "2a", 0, 0, 0], ["Ti", "2d", 0, 0.5, 0.5], ["F", "4i", 0.2616, 0, 0.1667], ["F", "8j", 0.0492, 0.2611, 0.3074]], "relaxed_in": "r²SCAN+U (U = 2.3 eV on Co and 1.4 eV on Ti)", "starting_structure": "a calculated one from the Alexandria database"}, "ground_state": {"method": "r²SCAN+U", "program": "dft", "energy_above_hull_meV_per_atom": 0, "magnetic_order": "antiferromagnetic"}, "notes_on_the_results": {"notes": ["Electrons: 6.57 mₑ along b, 23.6 at 10° from the normal to the ab plane and 75 at 10° from a, with a harmonic mean of 14.4. Their density-of-states mass, with all bands and valleys, is 10.0 mₑ. At the edge's own wavevector, the next band of its spin lies 0.14 eV higher. Among the states within 0.1 eV of the edge, that vertical distance falls to about 0.03 eV.", "Holes: 8.85 mₑ at 20° from the normal to the ab plane, 16.9 along b and 1200 along [10−1], with a harmonic mean of 17.4. Their density-of-states mass, with all bands and valleys, is 14.1 mₑ. At the edge's own wavevector, the next band of its spin lies 0.12 eV lower. Among the states within 0.1 eV of the edge, that vertical distance falls to about 0.02 eV.", "The magnetic cell is twice as large as the crystal's primitive cell. That folds the bands, so the next band can be the same one, brought from another wavevector."], "on_the_method": {"known_error": "We have no test on magnets or on bands as narrow as its electrons' and holes', whose masses depend strongly on the functional and the U, and whose real carriers often hop as small polarons."}}, "run_times": {"this_property": ["r²SCAN+U single point with band energies, 4 runs (16 atoms, 192 k-points, spin-polarised): from 19 s (bands at 78 k-points) to 69 s (bands at 320 k-points) on 16 vCPUs (AMD EPYC), summing to 2.8 min.", "BoltzTraP2, band interpolation and Boltzmann transport (16 atoms, 16 bands, 207 irreducible k-points): 11 s on 4 vCPUs (AMD EPYC).", "Together these used 46 vCPU-minutes."]}}